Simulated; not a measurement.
{"formula": "In3GaO6", "space_group": "Ia-3", "property": "point defect", "of": {"defect": "N on O's site"}, "method": {"name": "r²SCAN supercell at one k-point, searched from several starting structures in PBEsol, relaxed in VASP, given its energies by single points in our DFT code, corrected for its size, and set against HSE06's band edges", "program": "VASP 6.6.1 for the supercells' structures, with our DFT code for their energies, our DFT code for the band edges and the permittivity, and pydefect 0.10.1 for the correction", "known_error": "Twenty-four acceptors' levels were 0.26 eV from measured ones on average, and mostly too deep; formation energies were 0.5 eV off for Schottky and Frenkel pairs, nearly all in halides, and a like calculation of neutral oxygen vacancies was 0.8 eV off. All those tests but the oxygen vacancies' had VASP's energies for the supercells, and not our DFT code's. The cells weren't relaxed again in our DFT code, which would usually change the energies only slightly. A capture's relaxation and emission peak are more sensitive to that."}, "notes": ["The remaining notes are on the crystal's structure and ground state.", "The gap of an oxide of Zn, Cd, In or tetravalent Sn in r²SCAN is often half the real one."], "caution": "Some of these results are doubtful; see the notes after them.", "values": {"host_band_gap_eV": 2.75, "stable_charges": null, "transition_levels": [{"charges": "+3/+2", "above_valence_band_eV": null, "below_conduction_band_eV": null}, {"charges": "+2/+1", "above_valence_band_eV": null, "below_conduction_band_eV": null}, {"charges": "+1/0", "above_valence_band_eV": null, "below_conduction_band_eV": null}, {"charges": "0/-1", "above_valence_band_eV": 2.0, "below_conduction_band_eV": 0.74}], "formation_energy_with_fermi_level_at_valence_band_top_eV": {"+3": null, "+2": null, "+1": null, "0": 2.94, "-1": 4.94}, "formation_energy_with_fermi_level_in_mid_gap_eV": null, "growth_for_these_energies": {"favours_the_defect": "most", "chemical_potentials_from_elements_at_0_K_eV": {"N": -1.03, "O": -3.07}, "in_equilibrium_with": ["the phases into which the crystal would decompose, in its place", "N₂ gas at 1000 K and 1 bar", "solid InGaO₃ from the Materials Project", "solid InO from Alexandria"]}, "unpaired_electrons": {"+3": null, "+2": null, "+1": 0, "0": 1, "-1": 0}, "capture_of_a_carrier": {"charge_before": -1, "captures": "hole", "zero_phonon_line_eV": 2.0, "relaxation_energy_eV": null, "mean_phonon_energy_meV": null, "huang_rhys_factor": null, "classical_barrier_to_nonradiative_capture_eV": null, "emission_peak_if_radiative_eV": null, "emission_width_at_300_K_eV": null}}, "structure": {"cell": {"a": 9.935}, "sites": [["In", "24d", 0.2864, 0, 0.25], ["Ga", "8a", 0, 0, 0], ["O", "48e", 0.0868, 0.1331, 0.6291]], "relaxed_in": "r²SCAN", "starting_structure": "an ordered model of a disordered alloy, made by putting other elements into a structure from the Materials Project or the Crystallography Open Database and relaxing it with the learned potential PET-OMat"}, "ground_state": {"method": "r²SCAN", "program": "our DFT code", "energy_above_hull_meV_per_atom": 39, "magnetic_order": "none"}, "notes_on_the_results": {"notes": ["Charges from +3 to −1 were calculated, in a supercell of 80 atoms whose images lie 9.9 Å apart. There, at one mean-value k-point, away from Γ, VASP relaxed 15 defect structures with PBEsol, and then, with r²SCAN, the best at each charge that the defect held. A relaxation stops, often at its first step in the second functional, once it is predicted to gain under 4 meV more in the first or 8 meV in the second, and that gain is counted. One that runs out of steps may have up to 50 meV left. The size correction (after Kumagai and Oba) uses a static permittivity of 11.2.", "Aligned by the mean electrostatic potential, HSE06's valence-band top lies 0.74 eV below r²SCAN's, and its conduction-band bottom 0.23 eV above r²SCAN's, whose gap is 1.78 eV with the supercell's settings. Unless it is said below, a deep level stays put while those edges move, so its depth changes by that edge's shift.", "The formation energies and levels are from single points in our DFT code with r²SCAN, at the same k-point, on the structures that VASP relaxed: the perfect cell's and the defect's at charges of +3, +2, +1, 0 and −1. The elements' energies are our DFT code's too, as the chemical potentials are. The structures, the spins, the orbitals that decide which states count and the relaxation that follows a capture are VASP's. So are r²SCAN's own gap and band edges above, and the energy by which the perfect crystal traps a carrier, which therefore compares only roughly with the energies here.", "At a charge of −1, it has 1 Ga at 1.97 Å and 3 In at 2.08 to 2.14 Å, where O had 1 Ga at 2.03 Å and 3 In at 2.13 to 2.22 Å. At a charge of 0, with one unpaired electron and 63% of the atoms' spin on one N, it has 1 Ga at 2.01 Å and 3 In at 2.15 to 2.31 Å, where O had 1 Ga at 2.03 Å and 3 In at 2.13 to 2.22 Å. At a charge of +2, with one unpaired electron and 83% of the atoms' spin on one N and one O, it has 1 O at 1.42 Å, 1 Ga at 2.08 Å and 1 In at 2.30 Å, where O had 1 Ga at 2.03 Å and 3 In at 2.13 to 2.22 Å, and lies 0.6 Å off the site, and one O atom has moved 1.0 Å towards the defect's site. At a charge of +3, with two unpaired electrons and 86% of the atoms' spin on one N and one O, it has 1 O at 1.29 Å, where O had 1 Ga at 2.03 Å and 3 In at 2.13 to 2.22 Å, and lies 0.7 Å off the site, and one O atom has moved 1.0 Å towards the defect's site.", "These energies put the crystal 39 meV per atom above its competing phases of other formulas, so it is taken as level with them, which narrows the chemical potentials' range or fixes them.", "At a charge of −1 the defect can capture a hole from the valence-band top, which frees 2.00 eV. The energy that the atoms then give to phonons is uncertain, since before they move the captured carrier may lie partly in a band, so it isn't given, and nor is what follows from it. Any error in HSE06's gap passes into these energies. The hole is taken from its band's edge, though by this method it first traps itself in this crystal, by 0.35 eV, which would lower the zero-phonon line by as much.", "The closed shell at a charge of +1 came out unstable beside a stable open one, from whose structure it wasn't started. So a lower form or spin of it may have been missed, and its energy and levels aren't settled. That charge may be the lowest in mid-gap, so the energy there isn't settled.", "These numbers aren't settled, and are only for information. With the Fermi level at the valence-band top, the formation energy came out at 1.88 eV at a charge of +1.", "N₂ and O₂ are taken as no richer than at 1000 K and 1 bar, and all else is at 0 K. With the Fermi level near enough to the valence-band top its energy is below zero, so it would form until it had pushed the Fermi level back.", "Its structure at a charge of +1 isn't described here, and may differ by bonds that are broken or made. No charge more positive than +3 was calculated, though it may reach one, so a level may be missing, and the formation energy too high. Each charge's spin was chosen in PBEsol, at a k-point that splits degenerate levels, so a higher one may be the true one. Only the nearest neighbours are listed, so longer bonds may be left out. HSE06 often makes so wide a gap too narrow, by a few tenths of an eV or, in the widest, by over 2 eV, so levels may lie further from one edge or both than is given, and one just inside the true gap may be missed. The edges' error also passes into the formation energies of charged states, and of those with a shallow or localised carrier.", "With two or more holes, this defect may have a lower structure than the search found, since the atoms around it can then bond or move in more ways than were tried. So the values that this is likeliest to change aren't given, and the others are for the structures that were found.", "The remaining notes are on the crystal's structure and ground state.", "Another structure of this formula, one from Alexandria in space group R-3, lies 19 meV per atom below the crystal."]}, "run_times": {"this_property": ["Our DFT code, r²SCAN single point, 7 runs: from 15 s (40 atoms, 3×3×3 k-mesh) to 40 s (80 atoms, 1 k-point, spin-polarised, charged cell) on 4 vCPUs (Intel Xeon), summing to 3.4 min.", "Our DFT code, HSE06 single point with band energies (40 atoms, 3×3×3 k-mesh, bands at 2 k-points): 2.5 min on 16 vCPUs (AMD EPYC).", "Our DFT code, r²SCAN single point with band energies (40 atoms, 32 k-points, bands at 4 k-points): 28 s on 4 vCPUs (AMD EPYC).", "Our DFT code, r²SCAN DFPT Γ-point phonons, permittivity and Born charges with their ground state (40 atoms, 32 k-points, 32-point k-mesh for the density and further k-points of its own for the field's response): 2.5 min on 16 vCPUs (AMD EPYC).", "pydefect, finite-size charge corrections, 17 runs: 2 to 3 s each on 4 vCPUs (AMD EPYC), summing to 42 s.", "Its runs, timed or not, include those on the perfect crystal, and any on an element, but not those behind its hull of competing phases."]}}